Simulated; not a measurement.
{"formula": "KPb2MoF8", "space_group": "P2/m", "property": "effective masses", "method": {"name": "r²SCAN+U without spin–orbit coupling or phonons, as the bare bands' conductivity masses, averaged over each edge's carriers at 300 K", "program": "The DFT code and BoltzTraP2 26.3.1"}, "notes": ["A carrier's mass is the harmonic mean over directions.", "The distance to the next band is the least at one k-point, among the states within 0.1 eV of the edge.", "Spin–orbit coupling on its heavy atoms can change the masses markedly.", "The moments are held in their order, which a real crystal may have lost at 300 K. Another order, even of nearly the same energy, can halve or double a heavy mass.", "These masses can depend strongly on the U, and with the same U two codes differed by a quarter in one of our tests. Real carriers in such a crystal may hop as small polarons, which are left out.", "The remaining notes are on the crystal's structure and ground state.", "The gap in r²SCAN+U may be too narrow, but a U on Mo or W can also open a gap in a crystal that is really a metal.", "r²SCAN+U can choose the wrong magnetic order, or give one to a crystal that really has none."], "caution": "Some of these results are doubtful; see the notes after them.", "values": {"electron_mass_mₑ": 0.95, "electron_masses_by_direction_mₑ": {"at 16° from a": 0.65, "at 16° from the normal to the ab plane": 0.95, "along b": 1.8}, "electron_density_of_states_mass_mₑ": 1.0, "effective_density_of_conduction_states_at_300_K_per_cm3": 2.5e+19, "distance_to_the_next_conduction_band_of_its_spin_eV": 0.69, "hole_mass_mₑ": 13, "hole_masses_by_direction_mₑ": {"at 11° from [101]": 6.9, "at 23° from a": 20, "along b": 22}, "hole_density_of_states_mass_mₑ": 13, "effective_density_of_valence_states_at_300_K_per_cm3": 1.2e+21, "distance_to_the_next_valence_band_of_its_spin_eV": 0.0}, "structure": {"cell": {"a": 4.369, "b": 7.922, "c": 5.699, "beta": 96.01}, "sites": [["K", "1a", 0, 0, 0], ["Pb", "2l", 0.5, 0.2511, 0.5], ["Mo", "1b", 0, 0.5, 0], ["F", "2m", 0.4796, 0, 0.7338], ["F", "2n", 0.4161, 0.5, 0.2108], ["F", "4o", 0.0522, 0.3002, 0.7641]], "relaxed_in": "r²SCAN+U (U = 2.7 eV on Mo)", "starting_structure": "a calculated one from the Alexandria database"}, "ground_state": {"method": "r²SCAN+U", "program": "dft", "energy_above_hull_meV_per_atom": 32, "magnetic_order": "antiferromagnetic"}, "notes_on_the_results": {"notes": ["HSE06 puts a band edge in another valley, so the masses may differ from these.", "The magnetic cell is twice as large as the crystal's primitive cell. That folds the bands, so the next band can be the same one, brought from another wavevector."], "on_the_method": {"known_error": "We have no test on magnets or on bands as narrow as its holes', whose masses depend strongly on the functional and the U, and whose real carriers often hop as small polarons."}}, "run_times": {"this_property": ["r²SCAN+U single point with band energies, 5 runs (24 atoms, 120 k-points, spin-polarised): from 40 s (bands at 48 k-points) to 2.2 min (bands at 320 k-points) on 16 vCPUs (Intel Xeon), summing to 7.2 min.", "BoltzTraP2, band interpolation and Boltzmann transport (24 atoms, 10 bands, 561 irreducible k-points): 5 s on 4 vCPUs (Intel Xeon).", "Together these used 1.9 vCPU-hours."]}}